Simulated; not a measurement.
{"formula": "CuAu5Al", "space_group": "Cmcm", "property": "orbital make-up of the electronic states", "method": {"name": "r²SCAN, with Löwdin's projections of the states", "program": "our DFT code", "known_error": "In our tests on 61 crystals, our DFT code and VASP agreed within 0.05 eV on a centre and 1 point on a share nine times in ten, but another choice of orbitals often changes a share by 10 to 60% of itself, and typically moves a centre by 0.1 eV, or by 0.3 for an early metal's d and 0.7 for a metal's p."}, "notes": ["Our DFT code projects the states on free atoms' orbitals, made orthogonal by Löwdin's method, and our own script averages over energy, so counts and shares are approximate.", "A shell's centre is the mean energy of the middle 80% of its filled states, over all its element's atoms, and its marks are the means around their 10% and 90% points. Its count includes its share of the bonds, so a formally empty shell has one too.", "Energies are from the Fermi level, and states are counted down to −12 eV, or −17 for Al 3p. A shell may have gaps between its marks, so its centre is a mean and needn't be a level. Weight in a distant band can pull a mark far out, and the centre too.", "Densities of states are of both spins, and are converged to about 5%, except beside narrow peaks and in dips. Those at the Fermi level are averaged over about 0.1 eV, so beside a steep edge they take in its tail.", "These states are calculated without spin–orbit coupling, which would split Au 5d."], "caution": "Some of these results are doubtful; see the notes after them.", "values": {"filled_shells": {"Cu 3d": {"electrons_per_atom": 9.8, "centre_eV": -2.15, "lower_mark_eV": -3.9, "upper_mark_eV": -1.6}, "Au 5d": {"electrons_per_atom": 9.7, "centre_eV": -4.72, "lower_mark_eV": -6.6, "upper_mark_eV": -2.7}, "Al 3p": {"electrons_per_atom": 2.6, "centre_eV": -4.35, "lower_mark_eV": -7.7, "upper_mark_eV": -0.5}}, "states_at_the_fermi_level_per_eV_per_atom": 0.25, "mean_states_per_eV_per_atom_in_ranges_from_the_fermi_level": {"−1.5 to 0 eV": 0.33, "−0.3 to 0 eV": 0.28, "0 to 0.3 eV": 0.23, "0 to 1.5 eV": 0.24}, "shares_at_the_fermi_level_percent": {"Au 5d": 22, "Al 3p": 21, "Cu 3d": 6, "the rest": 51}, "states_at_the_fermi_level_per_eV_per_atom_of_its_element": {"Cu 3d": 0.098, "Au 5d": 0.077, "Al 3p": 0.36}}, "structure": {"cell": {"a": 7.231, "b": 6.208, "c": 10.543}, "sites": [["Cu", "4c", 0, 0.3606, 0.25], ["Au", "4c", 0, 0.9475, 0.25], ["Au", "16h", 0.1984, 0.3634, 0.6106], ["Al", "4a", 0, 0, 0]], "relaxed_in": "r²SCAN", "starting_structure": "a calculated one from the Alexandria database"}, "ground_state": {"method": "r²SCAN", "program": "our DFT code", "energy_above_hull_meV_per_atom": 57, "magnetic_order": "none"}, "notes_on_the_results": {"notes": ["Within 1.5 eV of the Fermi level the density of states, per eV and atom and averaged over about 0.1 eV, is highest (0.50) at the lower end of that range. Within 1.5 eV of the Fermi level it is lowest (0.21) at +1.35 eV.", "The rest of the states lies in shells that aren't named, such as most elements' outer s, or in no orbital, as between the atoms. At the Fermi level it is so large that the named shells are a poor description. Most metals' empty p shells aren't projected on, so their neighbours' counts and shares take in part of that weight."]}, "run_times": {"this_property": ["Our DFT code, r²SCAN single point with density of states (14 atoms, 256 k-points, 1,372-point k-mesh for the density of states): 33 s on 16 vCPUs (AMD EPYC)."]}}